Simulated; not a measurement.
{"formula": "LaPd5In2", "space_group": "Immm", "property": "orbital make-up of the electronic states", "method": {"name": "r²SCAN, with Löwdin's projections of the states", "program": "our DFT code", "known_error": "In our tests on 61 crystals, our DFT code and VASP agreed within 0.05 eV on a centre and 1 point on a share nine times in ten, but another choice of orbitals often changes a share by 10 to 60% of itself, and typically moves a centre by 0.1 eV, or by 0.3 for an early metal's d and 0.7 for a metal's p."}, "notes": ["Our DFT code projects the states on free atoms' orbitals, made orthogonal by Löwdin's method, and our own script averages over energy, so counts and shares are approximate.", "A shell's centre is the mean energy of the middle 80% of its filled states, over all its element's atoms, and its marks are the means around their 10% and 90% points. Its count includes its share of the bonds, so a formally empty shell has one too.", "Energies are from the Fermi level, and states are counted down to −12 eV, or −17 for La 5d, In 5s and In 5p. A shell may have gaps between its marks, so its centre is a mean and needn't be a level. Weight in a distant band can pull a mark far out, and the centre too.", "Densities of states are of both spins, and are converged to about 5%, except beside narrow peaks and in dips. Those at the Fermi level are averaged over about 0.1 eV, so beside a steep edge they take in its tail.", "The rest of the states lies in shells that aren't named, such as most elements' outer s, or in no orbital, as between the atoms. Most metals' empty p shells aren't projected on, so their neighbours' counts and shares take in part of that weight.", "The d shell of La is wide enough to take in part of the neighbours' states, so its weight in the filled states and at the Fermi level can be too high.", "The f shell of La is empty in the free atom, so its count is mixed in from other states, and its weight in the filled states and at the Fermi level depends much on the projection.", "These states are calculated without spin–orbit coupling, which would split In 5p."], "structure": {"cell": {"a": 4.263, "b": 5.771, "c": 12.786}, "sites": [["La", "2a", 0, 0, 0], ["Pd", "2d", 0.5, 0, 0.5], ["Pd", "8l", 0, 0.2371, 0.3864], ["In", "4j", 0.5, 0, 0.2856]], "relaxed_in": "r²SCAN", "starting_structure": "a calculated one from the Alexandria database"}, "values": {"filled_shells": {"La 5d": {"electrons_per_atom": 2.1, "centre_eV": -3.05, "lower_mark_eV": -4.9, "upper_mark_eV": -0.6}, "La 4f": {"electrons_per_atom": 0.2, "centre_eV": -2.62, "lower_mark_eV": -4.1, "upper_mark_eV": -0.8}, "Pd 4d": {"electrons_per_atom": 9.3, "centre_eV": -3.01, "lower_mark_eV": -4.4, "upper_mark_eV": -1.7}, "In 5s": {"electrons_per_atom": 1.2, "centre_eV": -5.67, "lower_mark_eV": -7.5, "upper_mark_eV": -1.5}, "In 5p": {"electrons_per_atom": 1.8, "centre_eV": -3.0, "lower_mark_eV": -5.7, "upper_mark_eV": -0.4}}, "states_at_the_fermi_level_per_eV_per_atom": 0.39, "mean_states_per_eV_per_atom_in_ranges_from_the_fermi_level": {"−1.5 to 0 eV": 0.39, "−0.3 to 0 eV": 0.36, "0 to 0.3 eV": 0.38, "0 to 1.5 eV": 0.36}, "shares_at_the_fermi_level_percent": {"In 5p": 33, "Pd 4d": 29, "La 5d": 11, "In 5s": 5, "La 4f": 1, "the rest": 20}, "states_at_the_fermi_level_per_eV_per_atom_of_its_element": {"La 5d": 0.35, "La 4f": 0.044, "Pd 4d": 0.18, "In 5s": 0.081, "In 5p": 0.51}}, "ground_state": {"method": "r²SCAN", "program": "our DFT code", "energy_above_hull_meV_per_atom": 62, "magnetic_order": "none"}, "notes_on_the_results": {"notes": ["Within 1.5 eV of the Fermi level the density of states, per eV and atom and averaged over about 0.1 eV, is highest (1.12) at the lower end of that range. Within 1.5 eV of the Fermi level it is lowest (0.20) at −1.05 eV."]}, "run_times": {"this_property": ["Our DFT code, r²SCAN single point with density of states (8 atoms, 9×9×9 k-mesh, 16×16×16 k-mesh for the density of states): 26 s on 16 vCPUs (AMD EPYC)."]}}